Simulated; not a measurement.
{"formula": "Cu2GeS3", "space_group": "Imm2", "property": "point defect", "of": {"defect": "Ge on S's site", "site": ["S", "2b", 0, 0.5, 0.2591]}, "method": {"name": "r²SCAN supercell at one k-point, searched from several starting structures in PBEsol, corrected for its size, and set against HSE06's band edges", "program": "VASP 6.6.1, with our DFT code for the band edges and the permittivity, and pydefect 0.10.1 for the correction", "known_error": "This sort of defect wasn't checked systematically, but donors' levels deeper than 0.1 eV were 0.4 eV from measured ones on average, and anion vacancies' 0.6 eV; formation energies were 0.5 eV off for Schottky and Frenkel pairs, nearly all in halides, and a like calculation of neutral oxygen vacancies was 0.8 eV off; those tests had no host whose gap r²SCAN closes."}, "notes": ["Only the nearest neighbours are listed, so longer bonds may be left out.", "The remaining notes are on the crystal's structure and ground state.", "r²SCAN puts Cu's and Ag's filled d levels too high, so such a compound's gap is typically 0.6 to 1.1 eV too narrow, and can close."], "caution": "Some of these results are doubtful; see the notes after them.", "structure": {"cell": {"a": 3.748, "b": 11.105, "c": 5.277}, "sites": [["Cu", "4d", 0, 0.3334, 0], ["Ge", "2a", 0, 0, 0.0304], ["S", "2b", 0, 0.5, 0.2591], ["S", "4d", 0, 0.1678, 0.2562]], "relaxed_in": "r²SCAN", "starting_structure": "a calculated one from the Materials Project"}, "values": {"host_band_gap_eV": 0.65, "stable_charges": [0], "further_charges_may_be_stable": true, "transition_levels": [], "formation_energy_with_fermi_level_at_valence_band_top_eV": {"0": 0.75, "-1": 1.58, "-2": 2.68}, "formation_energy_with_fermi_level_in_mid_gap_eV": 0.75, "growth_for_these_energies": {"favours_the_defect": "most", "chemical_potentials_from_elements_at_0_K_eV": {"Ge": 0.0, "S": -0.6}, "in_equilibrium_with": ["the phases into which the crystal would decompose, in its place", "elemental Ge", "solid GeS₂ from the Materials Project"]}}, "ground_state": {"method": "r²SCAN", "program": "our DFT code", "energy_above_hull_meV_per_atom": 11, "magnetic_order": "none"}, "notes_on_the_results": {"notes": ["Charges from 0 to −2 were calculated, in a supercell of 54 atoms whose images lie 11.1 Å apart. There, at one mean-value k-point, away from Γ, VASP relaxed eleven defect structures with PBEsol, and then, with r²SCAN, the best at each charge that the defect held. A relaxation stops, often at its first step in the second functional, once it is predicted to gain under 4 meV more in the first or 8 meV in the second, and that gain is counted. One that runs out of steps may have up to 50 meV left. The size correction (after Kumagai and Oba) uses a static permittivity of 9.1 to 12.6 by axis, from our DFT code's perturbation theory with r²SCAN. That functional gives this crystal next to no gap, so the permittivity is a rough one, from a coarse k-mesh that avoids the points of high symmetry, and with the response to a field in HSE06. Of two sites it is on the one that is lowest at a charge of −2, by 0.88 eV in PBEsol. Its other charges were started only there, and on another site its levels may differ.", "Aligned by the mean electrostatic potential, HSE06's valence-band top lies 0.62 eV below r²SCAN's, and its conduction-band bottom 0.04 eV above r²SCAN's, whose bands overlap by 0.02 eV with the supercell's settings. Since its bands meet or nearly do, r²SCAN's edges needn't be the same states as HSE06's, so whatever rests on them is rough. Unless it is said below, a deep level stays put while those edges move, so its depth changes by that edge's shift.", "The defect is neutral at every Fermi level, with no level in the gap. No negative state was found to be stable in the gap (though the crossing (0/−1) lies only 0.19 eV inside the conduction band).", "At a charge of 0, it has 2 Cu at 2.35 to 2.46 Å and 2 Ge at 2.48 Å, where S had 2 Cu at 2.30 Å and 2 Ge at 2.36 Å, and lies 0.4 Å off the site.", "At a charge of −2 it or the atoms near it can rearrange, but the best such structure that was found misses being stable by 0.64 eV where it comes nearest: it has 2 Cu at 2.37 to 2.52 Å, 2 Ge at 2.45 Å and 1 S at 2.45 Å, where S had 2 Cu at 2.30 Å and 2 Ge at 2.36 Å, and lies 0.4 Å off the site, and one S atom has moved 1.0 Å towards the defect's site.", "These energies put the crystal 11 meV per atom above its competing phases of other formulas, which is within the functional's error, so it is taken as level with them, which narrows the chemical potentials' range or fixes them.", "No run was made at a positive charge, since the search stops where PBEsol shows no level of the defect's own for more holes, so such a state isn't ruled out.", "Another form of this crystal is 2 meV per atom lower, so this one may be unstable to a distortion that this supercell can't hold."]}, "run_times": {"this_property": ["Our DFT code, r²SCAN single point (6 atoms, 72 k-points): 6 s on 4 vCPUs (AMD EPYC).", "Our DFT code, HSE06 single point with band energies, 2 runs (6 atoms, 135 k-points): 45 s (bands at 2 k-points) and 61 s (bands at 4 k-points) on 16 vCPUs (AMD EPYC).", "Our DFT code, HSE06 single point (6 atoms, 135 k-points): 24 s on 16 vCPUs (AMD EPYC).", "Our DFT code, r²SCAN single point with band energies (6 atoms, 243 k-points, bands at 4 k-points): 8 s on 4 vCPUs (AMD EPYC).", "Our DFT code, r²SCAN DFPT permittivity and Born charges with their ground state, stopped by an error (6 atoms, 72 k-points): 63 s on 16 vCPUs (AMD EPYC).", "Our DFT code, HSE06 DFPT permittivity and Born charges with their ground state (6 atoms, 72 k-points): 11 min on 16 vCPUs (AMD EPYC).", "Our DFT code, r²SCAN DFPT Γ-point phonons with their ground state (6 atoms, 72 k-points): 5.8 min on 4 vCPUs (AMD EPYC).", "pydefect, finite-size charge corrections, 9 runs: 2 to 3 s each on 4 vCPUs, summing to 20 s.", "Its runs, timed or not, include those on the perfect crystal, and any on an element, but not those behind its hull of competing phases."]}}